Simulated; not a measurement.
{"formula": "Rb2Pt3S4", "space_group": "Fmmm", "property": "Bader charges", "method": {"name": "r²SCAN+rVV10, with Bader's analysis of the density", "program": "our DFT code", "known_error": "In our tests on over 100 crystals, our DFT code's and VASP's mean charges of an element differed by 0.01 e in the median, and by about 0.3 e at most, in perchlorates, where our DFT code's match a calculation with all the electrons."}, "notes": ["A Bader charge is not an oxidation state: in a salt it's usually smaller, and in an alloy it also counts how the atoms share the space.", "Our own script averages the atoms' charges, and gives any maximum of the density on a bond between two like atoms of a non-metal or metalloid to those atoms.", "The values leave out spin–orbit coupling.", "The remaining notes are on the crystal's structure and ground state.", "The gap in r²SCAN+rVV10 is typically 20 to 30% too narrow, by our tests."], "structure": {"cell": {"a": 6.344, "b": 10.894, "c": 12.715}, "sites": [["Rb", "8i", 0, 0, 0.3479], ["Pt", "4a", 0, 0, 0], ["Pt", "8e", 0.25, 0.25, 0], ["S", "16m", 0, 0.1671, 0.1172]], "relaxed_in": "r²SCAN+rVV10", "starting_structure": "a measured one from the Crystallography Open Database"}, "values": {"mean_charges_e": {"Rb": 0.83, "Pt": 0.14, "S": -0.52}, "mean_basin_volumes_Å3": {"Rb": 27.3, "Pt": 21.3, "S": 25.3}}, "ground_state": {"method": "r²SCAN+rVV10", "program": "our DFT code", "energy_above_hull_meV_per_atom": 16, "magnetic_order": "none"}, "run_times": {"this_property": ["Our DFT code, r²SCAN+rVV10 single point with Bader charges (9 atoms, 180 k-points): 28 s on 4 vCPUs (AMD EPYC)."]}}